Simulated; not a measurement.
{"formula": "Zr3NiO", "space_group": "Cmcm", "property": "surface energy and work function", "of": {"face": "(0 2 1)", "terminations": ["Zr, with O at 0.55 Å beneath it as cut", "Ni, with Zr at 0.13 Å beneath it as cut"]}, "method": {"name": "r²SCAN on a slab", "program": "dft", "known_error": "In our r²SCAN tests, work functions were 0.2 eV too low on average and up to 0.7 (37 faces of 16 crystals), and five elements' mean surface energies within 21% of measurement; compounds' are untested."}, "notes": ["The slab has no spin, so any moment that Ni would take up at the face is left out.", "The surface stress is rough: in our test on one face of a metal, it went from 0.8 to 1.9 N/m with the mesh and the thickness.", "The slab's two sides differ, so its energy and stress are their means, and any pair of numbers is in the order of the terminations.", "The slab is bare and stoichiometric. A learned potential (PET-OMat) chose its cut and starting positions, from which r²SCAN relaxed it, with its middle held. A reconstruction may have been missed, and no other thickness was tried."], "structure": {"cell": {"a": 3.334, "b": 10.944, "c": 8.79}, "sites": [["Zr", "4c", 0, 0.0658, 0.25], ["Zr", "8f", 0, 0.3649, 0.0595], ["Ni", "4c", 0, 0.7558, 0.25], ["O", "4a", 0, 0, 0]], "relaxed_in": "r²SCAN", "starting_structure": "a calculated one from the Materials Project", "slab": {"atoms": 30, "thickness_A": 13.9, "surface_cell": {"a": 3.33, "b": 10.49, "gamma": 80.9}}}, "values": {"mean_surface_energy_J_per_m2": 2.02, "work_function_eV": [3.27, 3.69], "mean_tensile_surface_stress_averaged_over_directions_N_per_m": 1.1, "outer_atoms_move_out_from_slab_middle_A": [{"Zr": -0.37}, {"Ni": -0.13}]}, "ground_state": {"method": "r²SCAN", "program": "dft", "energy_above_hull_meV_per_atom": 0, "magnetic_order": "none"}, "notes_on_the_results": {"notes": ["The cut breaks 31.9 Zr–Zr (3.14 to 3.28 Å), 11.6 Zr–Ni (2.67 to 3.02 Å) and 8.7 Zr–O (2.29 to 2.31 Å) bonds per nm², for the two new faces together.", "Another cut of this face gives 2.06 J/m², as the mean of its two sides."]}, "run_times": {"this_property": ["The learned potential PET-OMat, first guess at the structure, which DFT may not use (10 atoms): 9 s on 4 vCPUs (AMD EPYC).", "The learned potential PET-OMat, screening and relaxations of candidate slabs, 3 runs (at most 112 atoms): from 30 s (1 face) to 2.6 min (14 faces) on 16 vCPUs, summing to 4.4 min.", "r²SCAN relaxation in a fixed cell, 6 runs (cell with vacuum): from 61 s (30 atoms, 55 k-points, 5 steps) to 4.4 min (60 atoms, 22 k-points, 6 steps) on 16 vCPUs (AMD EPYC), summing to 14 min.", "r²SCAN single point, 12 runs: from 27 s (10 atoms, 1,360 k-points) to 3.1 min (60 atoms, 51 k-points, cell with vacuum) on 16 vCPUs (AMD EPYC), summing to 15 min.", "Together these used 8.8 vCPU-hours.", "These runs were for 6 cuts of its faces together."]}}